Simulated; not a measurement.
{"formula": "B2Cl4", "space_group": "Pbca", "property": "electric field gradients and quadrupole couplings", "method": {"name": "r²SCAN+rVV10", "program": "dft", "known_error": "In our tests on 74 crystals, 83 quadrupole couplings of various elements lay typically 10% from the measured ones, and within 25% four times in five, though small ones can be far off."}, "notes": ["The gradients are for atoms at rest. Vzz is the tensor's principal value of largest size. A coupling is the size of eQVzz/h, for the isotope's tabulated quadrupole moment Q (Stone, IAEA, INDC(NDS)-0833, 2021). A site's number counts its element's sites in the structure's order.", "The remaining notes are on the crystal's structure and ground state.", "In a crystal of molecules, the gap in r²SCAN+rVV10 was typically 35 to 45% narrower than by G₀W₀ in our tests."], "values": {"sites": {"B": {"Vzz_1e21_V_per_m2": 3.36, "asymmetry": 0.71, "isotope": "11B", "quadrupole_coupling_size_MHz": 3.3, "highest_NQR_line_MHz": 1.78}, "Cl1": {"Vzz_1e21_V_per_m2": 18.8, "asymmetry": 0.77, "Vzz_axis": "towards a neighbouring B", "isotope": "35Cl", "quadrupole_coupling_size_MHz": 37.1, "highest_NQR_line_MHz": 20.3}, "Cl2": {"Vzz_1e21_V_per_m2": 18.1, "asymmetry": 0.59, "Vzz_axis": "towards a neighbouring B", "isotope": "35Cl", "quadrupole_coupling_size_MHz": 35.8, "highest_NQR_line_MHz": 18.9}}}, "structure": {"cell": {"a": 6.164, "b": 7.501, "c": 11.866}, "sites": [["B", "8c", 0.1145, 0.0582, 0.0161], ["Cl", "8c", 0.2303, 0.0487, 0.1497], ["Cl", "8c", 0.2406, 0.1887, 0.9118]], "relaxed_in": "r²SCAN+rVV10", "starting_structure": "a measured one from the Crystallography Open Database"}, "ground_state": {"method": "r²SCAN+rVV10", "program": "dft", "energy_above_hull_meV_per_atom": 107, "magnetic_order": "none"}, "notes_on_the_results": {"notes": ["By Löwdin's projections, Cl1's p orbital along the axis of Vzz holds 1.49 electrons, and the two across it 1.85 each on average; Cl2's p orbital along the axis of Vzz holds 1.49 electrons, and the two across it 1.84 each on average. These counts move charge from anions to cations, so they compare only between sites with like neighbours, and to about 0.03 electron. In our tests such counts followed large changes of a gradient, but not always those of about 10%."]}, "run_times": {"this_property": ["r²SCAN+rVV10 single point with electric field gradients (24 atoms, 90 k-points): 10 s on 16 vCPUs (Intel Xeon).", "r²SCAN+rVV10 single point (24 atoms, 90 k-points): 8 s on 16 vCPUs (AMD EPYC).", "Together these used 4.8 vCPU-minutes."]}}